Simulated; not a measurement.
{"formula": "Na3Pu3SnS8", "space_group": "R-3m", "property": "electric field gradients and quadrupole couplings", "method": {"name": "r²SCAN", "program": "dft", "known_error": "In our tests on 74 crystals, none a known magnet or with a U, 83 quadrupole couplings lay typically 10% from the measured ones, but small ones can be far off, and in four salts with nearly degenerate d orbitals Fe's Mössbauer splittings were mostly 1.6 to 3 times too large."}, "notes": ["The gradients are for atoms at rest. Vzz is the tensor's principal value of largest size. A coupling is the size of eQVzz/h, for the isotope's tabulated quadrupole moment Q (Stone, IAEA, INDC(NDS)-0833, 2021). A site's number counts its element's sites in the structure's order.", "Spin–orbit coupling is left out, which can move the gradients at and beside Pu and Sn. In our tests it moved some heavy elements' by next to nothing, and Bi's in Bi₂Se₃ by over half.", "The gradients are those of the magnetic state, whose order, uneven filling of the orbitals or slight distortion can give a site a gradient or an asymmetry that the structure's symmetry forbids. Where it makes a site's atoms differ, the largest is given. An NQR line leaves out the hyperfine field of that order, which would split it.", "The remaining notes are on the crystal's structure and ground state.", "A partly filled 5f shell has several states in r²SCAN, and a calculation can end in one that is up to 0.1 eV per atom above the lowest, with another gap and another ranking of the magnetic orders.", "r²SCAN puts the filled 5f levels of plutonium too high and the empty ones too low, which can close a gap, and then makes its magnetic order unreliable.", "r²SCAN can give a metal moments that are too large, or that the real one lacks, and can choose the wrong order."], "caution": "Some of these results are doubtful; see the notes after them.", "structure": {"cell": {"a": 8.056, "c": 19.872}, "sites": [["Na", "9d", 0.5, 0, 0.5], ["Pu", "9e", 0.5, 0, 0], ["Sn", "3a", 0, 0, 0], ["S", "6c", 0, 0, 0.2562], ["S", "18h", 0.1558, 0.8442, 0.0731]], "relaxed_in": "r²SCAN", "starting_structure": "a calculated one from the Alexandria database"}, "values": {"sites": {"Na": {"Vzz_1e21_V_per_m2": -0.21, "asymmetry": 0.43, "Vzz_axis": "at 43° to its shortest bond (to S)", "isotope": "23Na", "quadrupole_coupling_size_MHz": 0.532, "highest_NQR_line_MHz": 0.274}, "Pu": {"Vzz_1e21_V_per_m2": null}, "Sn": {"Vzz_1e21_V_per_m2": -1.32, "asymmetry": 0.0}, "S1": {"Vzz_1e21_V_per_m2": 0.13, "asymmetry": 0.0, "isotope": "33S", "quadrupole_coupling_size_MHz": 0.226, "highest_NQR_line_MHz": 0.113}, "S2": {"Vzz_1e21_V_per_m2": 7.81, "asymmetry": 0.02, "isotope": "33S", "quadrupole_coupling_size_MHz": 13.1, "highest_NQR_line_MHz": 6.55}}}, "ground_state": {"method": "r²SCAN", "program": "dft", "energy_above_hull_meV_per_atom": 21, "magnetic_order": "ferromagnetic", "kind_of_order_is_decided_in_this_method": false}, "notes_on_the_results": {"notes": ["In 10²¹ V/m², Vzz comes out as −13.7 (asymmetry 0.57) at Pu. That isn't given as a value, since the f shell may be partly filled, and this calculation can't be relied on for which of its orbitals are filled.", "At Sn, S1 and S2, a coarser mesh of k-points may change the gradient by up to a quarter, or by 0.04 × 10²¹ V/m² where it is small.", "The remaining notes are on the crystal's structure and ground state.", "The ground state's moments on plutonium are the spins alone, without the orbital moments that spin–orbit coupling brings. The real moments on plutonium, and their order, may be quite different, or they may vanish.", "The magnetic order is undecided, since the lowest states are too close to rank with confidence.", "Spin–orbit coupling takes the ground state's density of states at the Fermi level from 0.28 to 0.36 per eV per atom."]}, "run_times": {"this_property": ["r²SCAN single point with electric field gradients, 2 runs (15 atoms, spin-polarised): 57 s (6×6×6 k-mesh) and 1.7 min (8×8×8 k-mesh) on 16 vCPUs (Intel Xeon)."]}}